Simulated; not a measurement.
{"formula": "K2Zn(CN)4", "space_group": "Fd-3m", "property": "relaxed structure and ground state", "method": {"name": "vdW-DF3-opt2", "program": "VASP 6.6.1", "in_general": "The crystal is relaxed with density functional theory in VASP, a plane-wave PAW code, using vdW-DF3-opt2, a nonlocal van der Waals functional, with spin. DFT starts from a learned potential's guess (PET-MAD or PET-OMat) where that lies near the starting structure, and from the starting structure too where the guess goes far. A few collinear magnetic orders are tried wherever a moment survives, and the relaxation keeps the starting symmetry unless such an order lowers it. All this is at 0 K, for perfectly ordered crystals, without zero-point energy, spin–orbit coupling or a Hubbard U. VASP gives the energies, forces and stresses, and our own optimiser moves the atoms and the cell, with the stress corrected for the finite cutoff."}, "structure": {"origin_choice": 2, "cell": {"a": 12.437}, "sites": [["K", "16c", 0, 0, 0], ["Zn", "8b", 0.375, 0.375, 0.375], ["C", "32e", 0.2824, 0.2824, 0.2824], ["N", "32e", 0.2281, 0.2281, 0.2281]], "relaxed_in": "vdW-DF3-opt2", "starting_structure": "a calculated one from the Materials Project", "before_relaxation": {"space_group": "Fd-3m", "origin_choice": 2, "cell": {"a": 12.698}, "sites": [["K", "16c", 0, 0, 0], ["Zn", "8b", 0.375, 0.375, 0.375], ["C", "32e", 0.2835, 0.2835, 0.2835], ["N", "32e", 0.2301, 0.2301, 0.2301]]}}, "values": {"volume_Å3_per_atom": 21.86, "density_g_per_cm3": 1.71, "formation_energy_eV_per_atom": -0.164, "band_gap_eV": 5.97, "least_direct_gap_eV": 6.05, "magnetic_order": "none"}, "notes_on_the_results": {"notes": ["Relaxed K₂Zn(CN)₄: space group Fd-3m, 22 atoms in the primitive cell, 21.86 Å³ per atom, 1.71 g/cm³", "Neighbours: K has 6 N at 2.86 Å [KN₆ octahedron, angles 79 to 101°]. Zn has 4 C at 2.00 Å [ZnC₄ tetrahedron]. C has 1 N at 1.17 Å and 1 Zn at 2.00 Å (N–C–Zn 180°). N has 1 C at 1.17 Å and 3 K at 2.86 Å.", "Formation energy: −0.164 eV per atom, from bcc K (space group Im-3m), hcp Zn (space group P6_3/mmc), graphite (space group P6_3/mmc) and N₂ molecules.", "Magnetism: no moments survive from a start with parallel spins.", "Band gap (vdW-DF3-opt2): 5.97 eV, indirect, from X to Γ. The least direct gap is 6.05 eV, at X."]}, "run_times": {"this_calculation": ["The learned potential PET-MAD, first guess at the structure, which DFT may not use (22 atoms): 9 s on 4 vCPUs (AMD EPYC).", "VASP, vdW-DF3-opt2 single point, 2 runs (22 atoms): 68 s (2×2×2 k-mesh, spin-polarised, light settings) and 2.3 min (4×4×4 k-mesh) on 32 vCPUs (AMD EPYC).", "The learned potential PET-OMat, finite-difference Hessian to precondition DFT's relaxation (22 atoms): 17 s on 4 vCPUs (AMD EPYC).", "VASP, vdW-DF3-opt2 relaxation (22 atoms, 2×2×2 k-mesh, 4 steps): 2.6 min on 32 vCPUs (Intel Xeon).", "VASP, vdW-DF3-opt2 single point with band energies (22 atoms, 3×3×3 k-mesh, bands at 51 k-points): 3.3 min on 32 vCPUs (AMD EPYC).", "Together these used 5.0 vCPU-hours."]}}